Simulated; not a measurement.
{"formula": "Sc3CoC4", "space_group": "Immm", "property": "magnetic ground state among collinear orders", "method": {"name": "r²SCAN", "program": "dft", "known_error": "On metals of V to Ni other than oxides and halides in our tests, it told rightly whether a magnet has a net moment or is an antiferromagnet in 82 of 96, made strong magnets' net moments 14% too large on average, and gave moments to 13 of 22 that have no magnetic order. Its competing phases and elements may have used any of our builds. Put on one zero, their energies agreed within 0.13 meV per atom in nine of ten, but about one magnetic run in fifty ended in another state."}, "notes": ["The moments are spins alone, and a site's is that within a sphere whose radius is about 0.4 of its atom's shortest bond.", "Plain r²SCAN's moments in the antiferromagnetic metals that we tested were about right where the measured ones are large, but 1 to 2 μB too high where those are about 2 μB or less. Plain r²SCAN also gives moments, small or large, to many metals that have no magnetic order."], "caution": "Some of these results are doubtful; see the notes after them.", "values": {"magnetic_order": "antiferromagnetic", "kind_of_order_is_decided_in_this_method": true, "net_moment_μB_per_formula_unit": 0.0, "site_moments_μB": {"Co": [0.59, -0.59]}, "list_of_orders": [{"order": "the ground state's order (spins opposed in all of the Co–Co pairs at 3.43 Å)", "energy_meV_per_magnetic_atom": -4.4}, {"order": "no moments", "energy_meV_per_magnetic_atom": 0}]}, "structure": {"cell": {"a": 3.429, "b": 4.324, "c": 11.922}, "sites": [["Sc", "2a", 0, 0, 0], ["Sc", "4j", 0.5, 0, 0.3118], ["Co", "2c", 0.5, 0.5, 0], ["C", "8l", 0, 0.3324, 0.3764]], "relaxed_in": "r²SCAN", "starting_structure": "a measured one from the Crystallography Open Database"}, "ground_state": {"method": "r²SCAN", "program": "dft", "energy_above_hull_meV_per_atom": 0}, "notes_on_the_results": {"notes": ["By their coarse meshes of k-points, the list's energies can be several meV off.", "Spins are opposed in all of the Co–Co pairs at 3.43 Å and in all at 4.32 Å. The spins form alternating (110) layers, 2.7 Å apart. DFT often gives a metal weak moments that the real one lacks, so this one's may not be real.", "This is the lowest state found from seven collinear starts. The list's distances and energies, per Co, are from rougher runs with fewer k-points, on the structure relaxed from parallel spins. With the two compared states relaxed and with the full k-points, this state lies 6.4 meV per Co below the state without moments."]}}